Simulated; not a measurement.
{"formula": "La2Ru4Ge3P", "space_group": "P4mm", "property": "optical response and colour of a metal", "method": {"name": "r²SCAN", "program": "dft", "known_error": "In our tests on 21 metals, its reflectance near 633 nm missed the measured one by 4 percentage points in the median, but by 19 to 28 in copper, TiN and AuAl₂, and in an earlier test by 38 in VN."}, "notes": ["The spectrum is that of independent particles, without local fields or spin–orbit coupling. The free electrons' damping isn't calculated, but taken as 0.1 eV. The transitions between bands are smeared by 0.1 eV, and their lifetimes, which would smooth peaks and dips, are left out.", "A reflectance is a flat surface's at normal incidence, and the colour is that of its mirror reflection in daylight. They and ε are means over polarisations. The film is free-standing and has that mean ε, and the sunlight is AM1.5G. The sphere is far smaller than the wavelength, and a value for a range is a mean over photon energy.", "r²SCAN misplaces the f levels of La, so the transitions from or to them are unreliable.", "The lowest plasmon is taken as the first energy at which ε₁ rises through zero with an ε₂ under 2, or under 5 if that zero is sharp. The strongest peak of energy loss can lie far higher. Over 8 eV ε₁ often grazes zero, so the plasmon can be many eV wide, and another zero could have counted. Its energy hasn't been tested against measurement."], "structure": {"cell": {"a": 4.239, "c": 10.224}, "sites": [["La", "1a", 0, 0, 0], ["La", "1b", 0.5, 0.5, 0.4958], ["Ru", "2c", 0.5, 0, 0.2482], ["Ru", "2c", 0.5, 0, 0.7581], ["Ge", "1a", 0, 0, 0.364], ["Ge", "1a", 0, 0, 0.6351], ["Ge", "1b", 0.5, 0.5, 0.1338], ["P", "1b", 0.5, 0.5, 0.8552]], "relaxed_in": "r²SCAN", "starting_structure": "a calculated one, made by putting other elements into a structure from the Materials Project or the Crystallography Open Database and relaxing it with the learned potential PET-OMat"}, "values": {"unscreened_plasma_energy_of_free_electrons_eV": 3.7, "least_unscreened_plasma_energy_over_polarisations_eV": 3.11, "polarisation_of_plasmon_and_onset": "along c", "lowest_plasmon_eV": 15.6, "interband_onset_eV": null, "reflectance_percent": {"450 nm": 40, "550 nm": 46, "633 nm": 44, "650 nm": 44}, "permittivity_at_633_nm": {"ε1": 8.0, "ε2": 15}, "interband_ε2": {"0.5 eV": 27, "0.75 eV": 27, "1 eV": 20, "1.25 eV": 14, "1.5 eV": 14, "2 eV": 15, "3 eV": 13, "5 eV": 9.7}, "colour_CIELAB": {"L*": 73, "a*": -2, "b*": 5, "C*": 6}, "sunlight_absorbed_by_an_opaque_piece_percent": 51, "daylight_through_a_10_nm_film_percent": 28, "width_of_hyperbolic_range_eV": 0.0, "absorption_of_a_small_sphere_in_water_um2_per_um3": {"400 to 700 nm": 14, "700 to 1350 nm": 7.2}, "mean_interband_ε2_from_800_to_2500_nm": 20}, "ground_state": {"method": "r²SCAN", "program": "dft", "energy_above_hull_meV_per_atom": 3, "magnetic_order": "none"}, "notes_on_the_results": {"notes": ["The free electrons' plasma energy is 3.70 eV (3.1 across c and 4.7 along c). The plasmon is given for light polarised along c, where the crystal conducts best. That polarisation's ε₁ first rises through zero at 1.58 eV, but with an ε₂ of 10 that is too damped to count as a plasmon. The lowest zero that is sharp, or has little loss, is the plasmon at 15.60 eV.", "Up to 8 eV, the mean ε₂ of the transitions between bands has a local peak of 17 at 2.2 eV. For light polarised along c, the ε₂ of the transitions between bands is already over 1 at 0.3 eV, the lowest energy that is looked at, so no onset is given. A clear window, in which it stays under 1 just above the plasmon, is looked for only where the plasmon lies under 5 eV.", "At 633 nm, depending on the polarisation, it reflects 46% across c and 39% along c, a contrast of 7 points.", "The absorption of a small sphere of it in water has no strong, clear peak between 0.5 and 5 eV, but rises to 47 μm² per μm³ by 5 eV. The sphere's plasmon needs ε₁ near −3.5 and a small ε₂.", "From 0.57 eV to 1.58 eV, ε₁ is negative for one polarisation and positive for another, and that is the widest of several such stretches. But to count as hyperbolic it has to be larger in size than ε₂ in both, and no such range is 0.05 eV wide. Within that stretch it comes nearest at 1.34 eV, where ε is 8.6 + 16i across c and −4.9 + 9.3i along c."]}, "run_times": {"this_property": ["r²SCAN single point with independent-particle optics (10 atoms, 300 k-points, 75-point k-mesh for the optics, 167 bands, k·p interpolation between the k-points): 89 s on 4 vCPUs (AMD EPYC)."]}}